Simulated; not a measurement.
{"formula": "Cu3MnO6", "space_group": "P2_1/c", "property": "magnetic ordering temperature, exchange couplings and magnons", "method": {"name": "r²SCAN+U (U = 3 eV on Cu and 1.7 eV on Mn) fit to collinear orders' energies, with a classical Monte Carlo", "program": "The DFT code and UppASD 6.0.2", "known_error": "On oxides and fluorides with a U it was mostly too low, and came within a quarter of the measured ordering temperature for 7 of 9 in our first test but only 1 of 11 in a second, where it gave 0.1 to 2 times the measured one, and it was far too high for a ferromagnetic iodide."}, "notes": ["These values belong to the calculated collinear order, which may well not be the real one, and another order would have others.", "The couplings are from the energies of collinear orders, with the relaxed crystal held. 106 runs were made, in cells of up to 40 atoms. The k-meshes have 45 to 90 points.", "Without a U, this fit gave KCuF₃ five times its measured temperature, so with spins on Cu its temperatures may be far too high.", "The Curie–Weiss temperature is much rougher than an ordering temperature, and can have the wrong sign where couplings compete.", "A coupling's neighbours are the number of such pairs that an atom of its first site has, on average.", "With a U the couplings and magnons may still be too strong. Classical spins order too low, which can hide that in the temperature.", "An element's sites are numbered as they come in the structure.", "The remaining notes are on the crystal's structure and ground state.", "In our tests on ten oxides and oxychlorides of divalent Cu, the gap in r²SCAN with a U missed measured ones by 0.4 eV on average, and was from 1.0 too narrow to 0.4 too wide.", "r²SCAN+U can choose the wrong magnetic order, or give one to a crystal that really has none.", "Where Cu is beyond divalent, the gap and the moments can be false: r²SCAN with a U gave both to LaCuO₃, whose films are paramagnetic metals (Wang et al., arXiv:2504.07369, 2025)."], "caution": "Some of these results are doubtful; see the notes after them.", "structure": {"cell": {"a": 4.928, "b": 5, "c": 9.137, "beta": 120.99}, "sites": [["Cu", "2a", 0, 0, 0], ["Cu", "4e", 0.1983, 0.031, 0.7011], ["Mn", "2d", 0.5, 0, 0.5], ["O", "4e", 0.1514, 0.1782, 0.4765], ["O", "4e", 0.1958, 0.7112, 0.3782], ["O", "4e", 0.4377, 0.1376, 0.296]], "relaxed_in": "r²SCAN+U (U = 3 eV on Cu and 1.7 eV on Mn)", "starting_structure": "a calculated one from the Open Quantum Materials Database"}, "values": {"curie_temperature_K": null, "mean_field_temperature_K": null, "curie_weiss_temperature_K": -354, "model_keeps_the_order": null, "magnon_bandwidth_meV": null, "mean_spins_with_what_they_induce_μB": {"Cu1": 1.0, "Cu2": 2.0, "Mn": 3.0}, "chief_couplings": [{"pair": "Cu1–Cu2", "distance_Å": 2.83, "neighbours": 2, "spins": "parallel", "J_meV": 6.8}, {"pair": "Cu1–Cu2", "distance_Å": 3.09, "neighbours": 2, "spins": "parallel", "J_meV": -1.0}, {"pair": "Cu1–Cu2", "distance_Å": 3.34, "neighbours": 2, "spins": "parallel", "J_meV": -1.4}, {"pair": "Cu1–Cu2", "distance_Å": 3.46, "neighbours": 2, "spins": "parallel", "J_meV": 0.9}, {"pair": "Cu1–Cu2", "distance_Å": 5.65, "neighbours": 2, "spins": "parallel", "J_meV": -0.48}, {"pair": "Cu1–Cu2", "distance_Å": 5.89, "neighbours": 2, "spins": "parallel", "J_meV": -2.9}, {"pair": "Cu1–Cu2", "distance_Å": 5.96, "neighbours": 2, "spins": "parallel", "J_meV": -1.9}, {"pair": "Cu1–Cu2", "distance_Å": 5.96, "neighbours": 2, "spins": "parallel", "J_meV": 0.7}, {"pair": "Cu2–Mn", "distance_Å": 2.9, "neighbours": 1, "spins": "opposed", "J_meV": -17.8}, {"pair": "Cu2–Mn", "distance_Å": 2.96, "neighbours": 1, "spins": "opposed", "J_meV": -16.7}, {"pair": "Cu2–Mn", "distance_Å": 3.31, "neighbours": 1, "spins": "opposed", "J_meV": -22.1}, {"pair": "Cu2–Mn", "distance_Å": 3.54, "neighbours": 1, "spins": "opposed", "J_meV": -7.7}, {"pair": "Cu2–Mn", "distance_Å": 5.67, "neighbours": 1, "spins": "opposed", "J_meV": -1.0}, {"pair": "Cu2–Mn", "distance_Å": 6.0, "neighbours": 1, "spins": "opposed", "J_meV": -1.4}, {"pair": "Cu2–Mn", "distance_Å": 6.1, "neighbours": 1, "spins": "opposed", "J_meV": 1.1}, {"pair": "Cu2–Cu2", "distance_Å": 3.17, "neighbours": 1, "spins": "parallel", "J_meV": 4.8}, {"pair": "Cu2–Cu2", "distance_Å": 3.56, "neighbours": 2, "spins": "parallel", "J_meV": 6.3}, {"pair": "Cu2–Cu2", "distance_Å": 3.63, "neighbours": 2, "spins": "parallel", "J_meV": -12.0}, {"pair": "Cu2–Cu2", "distance_Å": 4.93, "neighbours": 2, "spins": "parallel", "J_meV": 1.3}, {"pair": "Cu2–Cu2", "distance_Å": 5.0, "neighbours": 2, "spins": "parallel", "J_meV": 1.7}, {"pair": "Cu2–Cu2", "distance_Å": 5.07, "neighbours": 2, "spins": "parallel", "J_meV": 1.4}, {"pair": "Cu2–Cu2", "distance_Å": 5.17, "neighbours": 2, "spins": "parallel", "J_meV": -0.8}, {"pair": "Cu2–Cu2", "distance_Å": 5.36, "neighbours": 2, "spins": "parallel", "J_meV": 1.4}, {"pair": "Cu2–Cu2", "distance_Å": 5.47, "neighbours": 2, "spins": "parallel", "J_meV": 1.2}, {"pair": "Cu2–Cu2", "distance_Å": 5.65, "neighbours": 1, "spins": "parallel", "J_meV": -1.1}, {"pair": "Cu2–Cu2", "distance_Å": 5.81, "neighbours": 1, "spins": "parallel", "J_meV": -7.5}, {"pair": "Cu2–Cu2", "distance_Å": 6.63, "neighbours": 1, "spins": "parallel", "J_meV": 1.3}, {"pair": "Cu1–Mn", "distance_Å": 3.51, "neighbours": 2, "spins": "opposed", "J_meV": -3.4}, {"pair": "Cu1–Mn", "distance_Å": 3.51, "neighbours": 2, "spins": "opposed", "J_meV": -0.7}, {"pair": "Cu1–Mn", "distance_Å": 6.21, "neighbours": 2, "spins": "opposed", "J_meV": -0.9}, {"pair": "Cu1–Mn", "distance_Å": 6.35, "neighbours": 2, "spins": "opposed", "J_meV": -0.9}, {"pair": "Cu1–Cu1", "distance_Å": 5.0, "neighbours": 2, "spins": "parallel", "J_meV": -1.2}, {"pair": "Cu1–Cu1", "distance_Å": 7.02, "neighbours": 2, "spins": "parallel", "J_meV": -2.1}, {"pair": "Mn–Mn", "distance_Å": 5.31, "neighbours": 4, "spins": "parallel", "J_meV": 0.5}]}, "ground_state": {"method": "r²SCAN+U", "program": "dft", "energy_above_hull_meV_per_atom": 152, "magnetic_order": "ferrimagnetic", "kind_of_order_is_decided_in_this_method": false}, "notes_on_the_results": {"notes": ["They are fitted to E = −Σ J e·e over pairs of unit vectors, so a positive J favours parallel spins. There are 55 couplings, out to 7.5 Å, which take in those of longer bonds. Of the couplings, 21 are too small to tell from none, and taken as none. The fit has no separate term for 17 bonds within that reach, the shortest at 5.71 Å, so their couplings are either missing or taken in by others. The fit misses the energies by 0.68 meV per spin, where those energies span 73 meV per spin.", "All of one atom's couplings add up to: Cu1 +6.48, Cu2 +64.5, Mn +145 meV. In such a sum each counts as positive where it favours this order. In the model, parallel spins lie 72 meV per spin above this order, with the structure held.", "Cooled in UppASD, the model ends in a spiral or canted state, 0.86 meV per spin below this order. That gain is 2.4% of the cooled state's energy. In that state the Cu2–Mn pairs at 2.90 Å that are opposed in this order have a mean cosine of −0.68, and the Cu2–Cu2 pairs at 3.63 Å that are parallel in this order have a mean cosine of +0.37. The gain is under twice what the fit misses its own energies by, so it doesn't show which state is really lower.", "In a classical Monte Carlo (UppASD) the cooled state orders at 216 K, against 363 K in mean field. Since that state isn't the collinear order that was calculated, neither of its temperatures is given as a value. In a ferrimagnet the Curie–Weiss temperature describes only the susceptibility far above the transition, and says little about the transition itself.", "With the same couplings, quantum spins that all had one S would have mean-field and Curie–Weiss temperatures (S + 1)/S times as large as these classical ones. But the model's moments differ in size, and if the real spins do too, no such factor holds.", "The remaining notes are on the crystal's structure and ground state.", "The magnetic order is undecided, since the lowest states are too close to rank with confidence.", "The gap depends on the order: in r²SCAN+U and on the same k-points, another state, with opposed spins and no net moment, has a gap that is 0.35 eV wider."]}, "run_times": {"this_property": ["r²SCAN+U single point, 106 runs (spin-polarised): from 12 s (20 atoms, 90 k-points) to 91 s (40 atoms, 45 k-points) on 16 vCPUs, summing to 58 min.", "UppASD, classical Heisenberg Monte Carlo temperature scan with the model's ground state (8 spins and 124 couplings per cell, supercells of some thousands of spins): 30 s on 16 vCPUs (AMD EPYC).", "Together these used 16 vCPU-hours."]}}